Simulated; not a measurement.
{"formula": "YZrIr", "space_group": "Pnma", "property": "electric field gradients and quadrupole couplings", "method": {"name": "r²SCAN", "program": "dft", "known_error": "These runs use's own PAW data, which differ from the ground state's."}, "notes": ["The gradients are for atoms at rest. Vzz is the tensor's principal value of largest size. A coupling is the size of eQVzz/h, for the isotope's tabulated quadrupole moment Q (Stone, IAEA, INDC(NDS)-0833, 2021).", "Spin–orbit coupling is left out, which can move the gradients at and beside Ir. In our tests it moved some heavy elements' by next to nothing, and Bi's in Bi₂Se₃ by over half."], "caution": "Some of these results are doubtful; see the notes after them.", "structure": {"cell": {"a": 7.062, "b": 4.589, "c": 8.288}, "sites": [["Y", "4c", 0.0133, 0.25, 0.1772], ["Zr", "4c", 0.1422, 0.25, 0.5769], ["Ir", "4c", 0.2706, 0.25, 0.9114]], "relaxed_in": "r²SCAN", "starting_structure": "a guess, made by putting other elements into another crystal's structure, and relaxing or resizing it with learned potentials"}, "values": {"sites": {"Y": {"Vzz_1e21_V_per_m2": -2.46, "asymmetry": 0.26}, "Zr": {"Vzz_1e21_V_per_m2": 3.79, "asymmetry": 0.34, "isotope": "91Zr", "quadrupole_coupling_size_MHz": 16.1, "highest_NQR_line_MHz": 4.74}, "Ir": {"Vzz_1e21_V_per_m2": 26.7, "asymmetry": 0.45, "Vzz_axis": "at 16° to its shortest bond (to Zr)", "isotope": "191Ir", "quadrupole_coupling_size_MHz": 526, "highest_NQR_line_MHz": 272}}}, "ground_state": {"method": "r²SCAN", "program": "dft", "energy_above_hull_meV_per_atom": 0, "magnetic_order": "none"}, "notes_on_the_results": {"notes": ["By Löwdin's projections in the DFT code, Ir's d orbitals hold 8.03 electrons, and dxy + dx²−y² − (dxz + dyz)/2 − dz² is −0.01, with z along the axis of Vzz. These counts move charge from anions to cations, so they compare only between sites with like neighbours, and to about 0.03 electron. A positive imbalance makes Vzz more positive, but uneven p orbitals, which aren't counted, often outweigh it.", "The gradient at Ir is less sure than the known error says.", "At Y and Zr, a coarser mesh of k-points may change the gradient by up to a quarter, or by 0.04 × 10²¹ V/m² where it is small."]}, "run_times": {"this_property": ["r²SCAN single point with electric field gradients (12 atoms, 672 k-points): 70 s on 4 vCPUs (Intel Xeon).", "r²SCAN single point with electric field gradients on a coarser k-mesh as a check (12 atoms, 320 k-points): 20 s on 4 vCPUs (AMD EPYC).", "r²SCAN single point (12 atoms, 320 k-points): 44 s on 4 vCPUs (AMD EPYC).", "Together these used 8.9 vCPU-minutes."]}}